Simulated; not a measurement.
{"formula": "AcOsSi2", "space_group": "P2_1/m", "property": "electric field gradients and quadrupole couplings", "method": {"name": "r²SCAN", "program": "dft", "known_error": "These runs use's own PAW data, which differ from the ground state's."}, "notes": ["The gradients are for atoms at rest. Vzz is the tensor's principal value of largest size. A coupling is the size of eQVzz/h, for the isotope's tabulated quadrupole moment Q (Stone, IAEA, INDC(NDS)-0833, 2021). A site's number counts its element's sites in the structure's order.", "Spin–orbit coupling is left out, which can move the gradients at and beside Os. In our tests it moved some heavy elements' by next to nothing, and Bi's in Bi₂Se₃ by over half.", "We haven't compared a gradient at Ac and Os with measurement, so the known error doesn't cover it."], "caution": "Some of these results are doubtful; see the notes after them.", "values": {"sites": {"Ac": {"Vzz_1e21_V_per_m2": -4.38, "asymmetry": 0.79}, "Os": {"Vzz_1e21_V_per_m2": -11.1, "asymmetry": 0.34, "Vzz_axis": "at 53° to its shortest bond (to Si)", "isotope": "189Os", "quadrupole_coupling_size_MHz": 232, "highest_NQR_line_MHz": 118}, "Si1": {"Vzz_1e21_V_per_m2": 4.13, "asymmetry": 0.62}, "Si2": {"Vzz_1e21_V_per_m2": -1.77, "asymmetry": 0.54}}}, "structure": {"cell": {"a": 4.6, "b": 4.293, "c": 8.498, "beta": 103.16}, "sites": [["Ac", "2e", 0.0979, 0.25, 0.2024], ["Os", "2e", 0.3775, 0.25, 0.6099], ["Si", "2e", 0.4571, 0.25, 0.9022], ["Si", "2e", 0.8244, 0.25, 0.5024]], "relaxed_in": "r²SCAN", "starting_structure": "a guess, made by putting other elements into another crystal's structure, and relaxing or resizing it with learned potentials"}, "ground_state": {"method": "r²SCAN", "program": "dft", "energy_above_hull_meV_per_atom": 0, "magnetic_order": "none"}, "notes_on_the_results": {"notes": ["By Löwdin's projections in the DFT code, Os's d orbitals hold 7.18 electrons, and dxy + dx²−y² − (dxz + dyz)/2 − dz² is −0.05, with z along the axis of Vzz. These counts move charge from anions to cations, so they compare only between sites with like neighbours, and to about 0.03 electron. A positive imbalance makes Vzz more positive, but uneven p orbitals, which aren't counted, often outweigh it.", "At Ac, Si1 and Si2, a coarser mesh of k-points may change the gradient by up to a quarter, or by 0.04 × 10²¹ V/m² where it is small."]}, "run_times": {"this_property": ["r²SCAN single point with electric field gradients (8 atoms, 2,400 k-points): 58 s on 16 vCPUs (Intel Xeon).", "r²SCAN single point with electric field gradients on a coarser k-mesh as a check (8 atoms, 1,120 k-points): 33 s on 4 vCPUs (Intel Xeon).", "r²SCAN single point (8 atoms, 528 k-points): 15 s on 16 vCPUs (Intel Xeon).", "Together these used 22 vCPU-minutes."]}}